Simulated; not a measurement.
{"formula": "Y3Mg3PtCuZn", "space_group": "P-6", "property": "Bader charges", "method": {"name": "r²SCAN, with Bader's analysis of the density", "program": "our DFT code", "known_error": "In our tests on over 100 crystals, our DFT code's and VASP's mean charges of an element differed by 0.01 e in the median, and by about 0.3 e at most, in perchlorates, where our DFT code's match a calculation with all the electrons."}, "notes": ["A Bader charge is not an oxidation state: in a salt it's usually smaller, and in an alloy it also counts how the atoms share the space.", "Our own script averages the atoms' charges, and gives any maximum of the density on a bond between two like atoms of a non-metal or metalloid to those atoms.", "Electrons between the atoms, as in an electride, count as an atom's unless the density has a maximum there.", "The values leave out spin–orbit coupling."], "values": {"mean_charges_e": {"Y": 1.55, "Mg": 1.28, "Pt": -3.15, "Cu": -3.05, "Zn": -2.29}, "mean_basin_volumes_Å3": {"Y": 17.7, "Mg": 8.8, "Pt": 40.1, "Cu": 39.9, "Zn": 36.7}}, "structure": {"cell": {"a": 7.586, "c": 3.936}, "sites": [["Y", "3j", 0.3176, 0.0715, 0], ["Mg", "3k", 0.0901, 0.6635, 0.5], ["Pt", "1b", 0, 0, 0.5], ["Cu", "1c", "1/3", "2/3", 0], ["Zn", "1f", "2/3", "1/3", 0.5]], "relaxed_in": "r²SCAN", "starting_structure": "a calculated one from the Open Quantum Materials Database"}, "ground_state": {"method": "r²SCAN", "program": "our DFT code", "energy_above_hull_meV_per_atom": 0, "magnetic_order": "none"}, "run_times": {"this_property": ["Our DFT code, r²SCAN single point with Bader charges (9 atoms, 637 k-points): 38 s on 4 vCPUs (AMD EPYC)."]}}